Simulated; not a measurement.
{"formula": "YS", "space_group": "Fm-3m", "property": "relaxed structure and ground state", "method": {"name": "revPBE+D3", "program": "dft", "in_general": "The crystal is relaxed with density functional theory in a plane-wave PAW code, using revPBE+D3, with spin. That is revPBE, a GGA functional, with the D3(BJ) correction for dispersion forces. DFT starts from a learned potential's guess (PET-MAD or PET-OMat) where that lies near the starting structure, and from the starting structure too where the guess goes far. A few collinear magnetic orders are tried wherever a moment survives, and the relaxation keeps the starting symmetry unless such an order lowers it. All this is at 0 K, for perfectly ordered crystals, without zero-point energy, spin–orbit coupling or a Hubbard U."}, "structure": {"cell": {"a": 5.441}, "sites": [["Y", "4a", 0, 0, 0], ["S", "4b", 0.5, 0.5, 0.5]], "relaxed_in": "revPBE+D3", "starting_structure": "a measured one from the Crystallography Open Database", "before_relaxation": {"space_group": "Fm-3m", "cell": {"a": 5.487}, "sites": [["Y", "4a", 0, 0, 0], ["S", "4b", 0.5, 0.5, 0.5]]}}, "values": {"volume_Å3_per_atom": 20.14, "density_g_per_cm3": 4.99, "formation_energy_eV_per_atom": -2.213, "band_gap_eV": 0.0, "magnetic_order": "none"}, "measured": ["Measured at an unlisted temperature: a = 5.487 Å (High Temperature Science 2, 398, 1970; COD 1539528). The relaxed volume is 2.5% smaller."], "notes_on_the_results": {"notes": ["Relaxed YS: space group Fm-3m, 2 atoms in the primitive cell, 20.14 Å³ per atom, 4.99 g/cm³", "Neighbours: Y has 6 S at 2.72 Å [YS₆ octahedron]. S has 6 Y at 2.72 Å. The shortest Y–Y distance is 3.85 Å.", "Formation energy: −2.213 eV per atom, from hcp Y (space group P6_3/mmc) and orthorhombic S₈ (space group Fddd).", "Magnetism: no moments. No lower state came from starting with parallel spins.", "Band gap (revPBE+D3): none, so it is a metal. The density of states at the Fermi level, averaged over about 0.1 eV, is 0.44 per eV per atom."]}, "run_times": {"this_calculation": ["revPBE+D3 single point, 4 runs (2 atoms): from 1 s (6×6×6 k-mesh, spin-polarised) to 3 s (11×11×11 k-mesh, spin-polarised, light settings) on 4 vCPUs, summing to 7 s.", "revPBE+D3 relaxation, 2 runs (2 atoms): 5 s (13×13×13 k-mesh, 5 steps) and 6 s (17×17×17 k-mesh, 4 steps) on 4 vCPUs (AMD EPYC).", "revPBE+D3 single point with band energies (2 atoms, 10×10×10 k-mesh, bands at 177 k-points): 3 s on 4 vCPUs (Intel Xeon).", "s-dftd3, D3 dispersion energies at several volumes (2 atoms): 1 s on 4 vCPUs (AMD EPYC).", "Together these used 88 vCPU-seconds."]}}